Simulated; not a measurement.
{"formula": "Pb", "space_group": "Fm-3m", "property": "a first look at the mean thermal expansion and, from orthorhombic up, each axis's", "method": {"name": "quasi-harmonic phonons in a learned potential, starting from the crystal as relaxed in r²SCAN", "program": "the learned potential PET-OMAD", "settings": {"potential": "PET-OMAD"}, "run_in": "PET-OMAD", "by_quantity": ["bulk modulus: PET-OMAD, Reuss's bound at 300 K, on a structure that the potential relaxed and DFT didn't", "Grüneisen parameter, linear thermal expansion: PET-OMAD, quasi-harmonic to first order, on a structure that the potential relaxed and DFT didn't, at 300 K", "heat capacity: PET-OMAD, quasi-harmonic to first order, at constant pressure, on a structure that the potential relaxed and DFT didn't, at 300 K"], "in_general": "The potential, not DFT, relaxes the crystal, whose phonons are calculated with it pulled and pushed. Grüneisen's relation gives the expansion, at the volume of 0 K. A potential's phonons can change erratically with strain. Which axis expands most is often wrong. The potential gives the forces and stresses. Our own scripts relax the crystal and take its compliance and force constants by finite differences, phonopy interpolates those, and the scripts sum over the modes.", "caveats": ["This first-order formula was chosen here over the full quasi-harmonic one because it matched measured expansions better, and this crystal may have been among those compared."]}, "values": {"mean_linear_thermal_expansion_at_300_K_by_a_learned_potential_in_10⁻⁶/K": 31.7, "mean_linear_thermal_expansion_from_300_to_1000_K_by_a_learned_potential_in_10⁻⁶/K": null, "mean_Grüneisen_parameter_at_300_K_by_a_learned_potential": 2.69, "thermal_pressure_coefficient_at_300_K_by_a_learned_potential_in_MPa/K": 3.67, "Reuss_bulk_modulus_at_300_K_by_a_learned_potential_in_GPa": "34.6 (and 39.1 at 0 K without vibrations)", "heat_capacity_at_constant_pressure_at_300_K_by_a_learned_potential_in_J/(K·mol_of_atoms)": 26.7, "thermal_expansion_along_a_at_300_K_by_a_learned_potential_in_10⁻⁶/K": 31.7, "thermal_expansion_along_b_at_300_K_by_a_learned_potential_in_10⁻⁶/K": 31.7, "thermal_expansion_along_c_at_300_K_by_a_learned_potential_in_10⁻⁶/K": 31.7}, "structure": {"cell": {"a": 4.997}, "sites": [["Pb", "4a", 0, 0, 0]], "relaxed_in": "r²SCAN", "starting_structure": "a measured one from the Crystallography Open Database"}, "notes_on_the_results": {"notes": ["Thermal expansion, quasi-harmonic to first order, in the learned potential PET-OMAD, which learned PBEsol. The potential itself relaxed the crystal, to 30.03 Å³ per atom, and every value here is for that structure, which DFT didn't relax. The phonons are on a dense mesh, with the crystal pulled and pushed a little. It leaves out electrons, spins, defects, melting and other changes of phase, and any anharmonicity beyond the modes' shift with strain.", "At 300 K the mean linear coefficient is 31.7 × 10⁻⁶/K. The mean coefficient is 30.6 at 100 K, 31.5 at 200 K, 31.7 at 400 K and 31.8 at 500 K. By 700 K its mean length has changed by over 1.7%, beyond which this first-order theory isn't trusted. At face value, and if the crystal stays solid, it gives an average of 31.8 from 300 to 1000 K, which isn't counted as a result. The modes and the stiffness are kept as at 0 K, so a real crystal's coefficient usually rises further when hot.", "At 300 K the coefficient is the mean Grüneisen parameter, 2.69, times the heat capacity, 1.37 J/(K cm³), over three times the bulk modulus, 38.7 GPa by Reuss's bound, all at the volume that zero-point motion gives at 0 K. The first two multiply to the thermal pressure coefficient, by which the pressure rises at fixed volume: 3.67 MPa/K.", "The lowest third of the modes, at 28 cm⁻¹ on average, have a Grüneisen parameter of 2.41, and add 9.5 × 10⁻⁶/K to the mean coefficient. For the middle third (43 cm⁻¹) those are 2.65 and 10.4, and for the highest (61 cm⁻¹) 3.00 and 11.8.", "Zero-point motion changes the static crystal's volume by +0.31%, and warming to 300 K by a further +2.60%. That takes the bulk modulus from the static crystal's 39.1 GPa to 34.6. The heat capacity at 300 K is 24.8 J/(K·mol of atoms) at constant volume, and 26.7 at constant pressure."]}, "run_times": {"this_calculation": ["The learned potential PET-OMAD, relaxation (1 atom): 10 s on 4 vCPUs (AMD EPYC).", "The learned potential PET-OMAD, relaxation, and quasi-harmonic phonons in supercells (1-atom unit cell): 20 s on 4 vCPUs (AMD EPYC).", "Together these used 2.0 vCPU-minutes."]}}